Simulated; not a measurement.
{"formula": "AgZn2GaSe4", "space_group": "Pm", "property": "Seebeck coefficient against doping and temperature", "of": {"carriers": "electrons"}, "method": {"name": "Boltzmann equation at a constant relaxation time, on HSE06's bands with spin–orbit coupling, as our own script fitted them to its levels and r²SCAN's", "program": "The DFT code and BoltzTraP2 26.3.1", "known_error": "In our tests on five undoped semimetals at 300 K, it had the wrong sign in two, and missed the measured coefficients by 8 to 79 μV/K, while it gave another, Fe₂VAl, a false gap of about 1 eV. In later tests with the DFT code on ScAs and WSi₂, whose bands overlap by over 1 eV, it had the right signs, and missed their small coefficients by up to 7 μV/K. In our tests on 16 doped crystals with gaps under 1 eV in r²SCAN, it missed 66 measured coefficients by 20 μV/K in the median, and nine in ten by under 70."}, "notes": ["BoltzTraP2 interpolated the bands from 297 k-points that symmetry leaves distinct, and misses further points near the edges by about 1 meV.", "The undoped values hang on the gap, and the coefficient above all on the assumption that electrons and holes have the same relaxation time. At 300 and 600 K they hold only for a perfect crystal, since a real one's defects can outnumber so few carriers. At 300 K the coefficient can be tens of μV/K off, since the sums count no state over 18 kT from the Fermi level.", "Each mass is that of one parabolic band with as many electrons and the same conductivity or Seebeck coefficient. Those are of the electrons alone, and count the undoped crystal's own among them.", "The values without an axis are for grains of all orientations side by side. In so low a symmetry the axes are the conductivity's principal ones, which are found anew at each doping and temperature.", "While one sign of carrier conducts, the coefficient depends on how the relaxation time changes with energy, and not on its length. The second set of values has scattering in proportion to the density of states, which in doped crystals missed measurements by more, nearly always falling short, and sometimes had the wrong sign.", "Doping only moves the Fermi level in the static crystal's bands, which is crude at 10²¹ per cm³. Phonon drag and polarons are left out, and whether the crystal can be so doped or so heated isn't calculated.", "The remaining notes are on the crystal's structure and ground state.", "r²SCAN puts Cu's and Ag's filled d levels too high, so such a compound's gap is typically 0.6 to 1.1 eV too narrow, and can close."], "caution": "Some of these results are doubtful; see the notes after them.", "values": {"net_doping_per_cm3": [1e+18, 1e+19, 1e+20, 1e+21], "seebeck_coefficient_microvolt_per_K": {"300 K": [-241, -84, -25, null], "600 K": [-327, -151, -51, null], "900 K": [-281, -199, -78, null]}, "seebeck_coefficient_with_scattering_by_density_of_states_microvolt_per_K": {"300 K": [-187, -47, -2, null], "600 K": [-270, -98, -6, null], "900 K": [-281, -137, -14, null]}, "seebeck_coefficient_by_axis_microvolt_per_K": {"best conducting": {"300 K": [-241, -86, -27, null], "600 K": [-328, -154, -56, null], "900 K": [-228, -203, -87, null]}, "second": {"300 K": [-240, -85, -26, null], "600 K": [-330, -153, -54, null], "900 K": [-321, -204, -83, null]}, "third": {"300 K": [-242, -79, -18, null], "600 K": [-323, -143, -35, null], "900 K": [-312, -188, -52, null]}}, "conductivity_over_relaxation_time_1e18_per_ohm_m_s": {"300 K": [0.2, 1.8, 12, null], "600 K": [0.18, 1.7, 12, null], "900 K": [0.28, 1.6, 12, null]}, "conductivity_over_relaxation_time_by_axis_1e18_per_ohm_m_s": {"best conducting": {"300 K": [0.22, 2.1, 15, null], "600 K": [0.21, 2.0, 15, null], "900 K": [0.34, 1.9, 14, null]}, "second": {"300 K": [0.2, 1.9, 13, null], "600 K": [0.19, 1.8, 13, null], "900 K": [0.28, 1.7, 13, null]}, "third": {"300 K": [0.17, 1.5, 8.1, null], "600 K": [0.15, 1.4, 7.8, null], "900 K": [0.21, 1.2, 7.3, null]}}, "undoped_seebeck_coefficient_microvolt_per_K": {"300 K": -537, "600 K": -304, "900 K": -221}, "undoped_seebeck_coefficient_with_scattering_by_density_of_states_microvolt_per_K": {"300 K": -892, "600 K": -466, "900 K": -316}, "undoped_seebeck_coefficient_by_axis_microvolt_per_K": {"best conducting": {"300 K": -215, "600 K": -140, "900 K": -110}, "second": {"300 K": -800, "600 K": -434, "900 K": -311}, "third": {"300 K": -830, "600 K": -441, "900 K": -310}}, "undoped_conductivity_over_relaxation_time_1e18_per_ohm_m_s": {"300 K": 3.5e-05, "600 K": 0.018, "900 K": 0.19}, "undoped_conductivity_over_relaxation_time_by_axis_1e18_per_ohm_m_s": {"best conducting": {"300 K": 4.8e-05, "600 K": 0.025, "900 K": 0.25}, "second": {"300 K": 3.1e-05, "600 K": 0.017, "900 K": 0.18}, "third": {"300 K": 2.5e-05, "600 K": 0.013, "900 K": 0.14}}, "undoped_carriers_of_each_sign_per_cm3": {"300 K": 140000000000000.0, "600 K": 8.1e+16, "900 K": 9.5e+17}, "fermi_level_above_the_conduction_band_bottom_eV": {"300 K": [0.0, 0.12, 0.44, null], "600 K": [-0.06, 0.09, 0.43, null], "900 K": [-0.11, 0.06, 0.41, null]}, "conductivity_mass_in_electron_masses": {"300 K": [0.14, 0.15, 0.23, null], "600 K": [0.15, 0.16, 0.24, null], "900 K": [0.17, 0.18, 0.25, null]}, "seebeck_mass_in_electron_masses": {"300 K": [0.14, 0.14, 0.18, null], "600 K": [0.14, 0.14, 0.18, null], "900 K": [0.15, 0.15, 0.19, null]}, "highest_power_factor_over_relaxation_time_1e10_W_per_m_K2_s": {"300 K": 1.5, "600 K": 3.9, "900 K": 7.3}, "doping_at_that_power_factor_per_cm3": {"300 K": 4e+18, "600 K": 1e+19, "900 K": 1e+20}, "seebeck_coefficient_at_that_power_factor_microvolt_per_K": {"300 K": -143, "600 K": -134, "900 K": -69}, "with_a_coefficient_of_at_least_100_microvolt_per_K": {"highest_power_factor_over_relaxation_time_1e10_W_per_m_K2_s": {"900 K": 7.2}, "doping_at_that_power_factor_per_cm3": {"900 K": 3e+19}, "seebeck_coefficient_at_that_power_factor_microvolt_per_K": {"900 K": -126}}, "gap_of_these_bands_eV": 0.53}, "structure": {"cell": {"a": 6.748, "b": 4, "c": 7.11, "beta": 89.78}, "sites": [["Ag", "1a", 0, 0, 0], ["Zn", "1a", 0.4991, 0, 0.3402], ["Zn", "1b", 0.0354, 0.5, 0.4972], ["Ga", "1b", 0.4967, 0.5, 0.8173], ["Se", "1a", 0.1427, 0, 0.3367], ["Se", "1a", 0.6165, 0, 0.9944], ["Se", "1b", 0.1497, 0.5, 0.8144], ["Se", "1b", 0.6512, 0.5, 0.4992]], "relaxed_in": "r²SCAN", "starting_structure": "a calculated one from the Materials Project"}, "ground_state": {"method": "r²SCAN", "program": "dft", "energy_above_hull_meV_per_atom": 57, "magnetic_order": "none"}, "notes_on_the_results": {"notes": ["The bands are r²SCAN's, corrected by a fit to HSE06's own levels at 57 k-points. Near the edges the fit misses a point that is left out of it by about 13 meV, on average.", "The bands have a gap of 0.53 eV, against a gap of 0.03 eV in r²SCAN with spin–orbit coupling.", "Within 0.3 eV of their bottom, the conduction bands have minima at Γ (one valley).", "If the real crystal has a gap, even HSE06 may leave it too narrow or closed, since the structure was relaxed without one, which can move the bonds that set it.", "The undoped crystal's own electrons and holes change the coefficient by 10 μV/K or more up to 10¹⁸ per cm³ at 900 K, and the second set's often at heavier doping and lower temperature too. Those values hang on the gap, and on giving electrons and holes the same relaxation time.", "A null Seebeck coefficient at one doping is where the Fermi level would lie over 0.5 eV beyond the gap, which wasn't calculated.", "The highest power factor is sought among the dopings of 10¹⁷ to 10²¹ per cm³ that give the coefficient the carriers' own sign, and leave the Fermi level within 0.5 eV of the gap. At 900 K it is still rising at one of those limits. At 900 K its coefficient is under 100 μV/K in size, so the carriers' own conduction of heat would leave a poor thermoelectric.", "The remaining notes are on the crystal's structure and ground state.", "Another structure of this formula, one from the Materials Project in space group I-42m, lies 48 meV per atom below the crystal."]}, "run_times": {"this_property": ["r²SCAN+SOC single point with band energies, 5 runs (8 atoms, 252 k-points): from 35 s (bands at 15 k-points) to 70 s (bands at 100 k-points) on 16 vCPUs (AMD EPYC), summing to 4.4 min.", "Gaussian-process model of a hybrid's correction to the bands, 4 runs: 1 to 2 s each on 4 vCPUs (AMD EPYC), summing to 5 s.", "HSE06+SOC single point with band energies, 4 runs (8 atoms, 45 k-points, light settings): from 2.0 min (bands at 9 k-points) to 2.3 min (bands at 12 k-points) on 16 vCPUs (AMD EPYC), summing to 8.7 min.", "BoltzTraP2, band interpolation and Boltzmann transport (8 atoms, 8 bands, 297 irreducible k-points): 14 s on 4 vCPUs (AMD EPYC).", "BoltzTraP2, band interpolation and search for valleys (8 atoms, 8 bands, 297 irreducible k-points): 14 s on 4 vCPUs (AMD EPYC).", "Together these used 3.5 vCPU-hours."]}}